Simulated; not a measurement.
{"material": "amorphous Ta₆₆Bi₁₄La₁₂Zr₈ oxide", "family": "optical oxide films and glasses", "design": {"base": "Ta", "second": "La", "second_percent": 12, "third": "Zr", "third_percent": 8, "fourth": "Bi", "fourth_percent": 14}, "nominal_atomic_percent": {"Bi": 4.38, "La": 3.75, "O": 68.75, "Ta": 20.62, "Zr": 2.5}, "method": "One cell of this glass, which learned potentials quenched from the melt and DFT then relaxed. One cell's values scatter about the glass's. Springs kept the hot anions from pairing. So fast a quench leaves more disorder than a real glass has, and the composition may really crystallise or unmix. VASP then calculated the cells in r²SCAN+rVV10 at one k-point, without spin. A cell counts as relaxed if no force is over 0.15 eV/Å. A learned potential proposes how the ions follow a strain or a field, and directions in which it slides are pinned. That can leave one cell's modulus a fifth too high. The moduli are Voigt's averages, an upper bound. Neighbours are counted within 1.32 times the cation's usual distance to its three nearest anions, and their means are over the cations. The mean bond length averages each kind of bond's median. The formation energy is from the elements' crystals and molecules, whose runs had their own cutoff and k-meshes, with no correction. The electrons' responses are plain r²SCAN's. The spectrum is of independent electrons on a finer mesh, with the empty bands raised by HSE06's shift. Tauc's line is fitted where α is 30,000 to 200,000 per cm, and no gap is given where it ends well below the cells' lowest transitions. The index is at 633 nm, from ε∞ in a finite field, with that spectrum's dispersion.", "check_against_measurements": {"summary": "Against measurements on dense films and bulk glasses of oxides and oxynitrides, this method's mean error, and its root-mean-square error in a change, were: density 1% low and 5% (45 cases); Young's modulus 18% low and 21% (29 cases); index 1% high and 3% (34 cases); dielectric constant κ 3% low and 37% (76 cases); Tauc gap 13% low and 23% (31 cases, and 1 with no value). Over amorphous materials of all sorts, they were 1% high and 2% for 50 bond lengths, and 1% high and 13% for 53 coordination numbers. No formation energy or thermal conductivity was compared.", "properties": {"density": {"bar": "met", "least_change_taken_as_resolved": "12%"}, "Young's modulus": {"bar": "missed, with an error in a change of 21% (23% among films), against a bar of 11% and 64% for predicting no change", "least_change_taken_as_resolved": "26%"}, "refractive index": {"bar": "missed, with an error in a change of 4.1% among films, against a bar of 3.5% and 19% for predicting no change", "least_change_taken_as_resolved": "7%"}, "dielectric constant κ": {"bar": "missed, with an error in a change of 37% (45% among films), against a bar of 15% and 90% for predicting no change", "least_change_taken_as_resolved": "57%"}, "Tauc gap": {"bar": "missed, with an error in a change of 23%, against a bar of 9% and 39% for predicting no change", "least_change_taken_as_resolved": "26%"}, "mean bond length": {"bar": "missed, with an error in a change of 2.7% among films, against a bar of 2% and 22% for predicting no change", "least_change_taken_as_resolved": "4%"}, "mean coordination number": {"bar": "missed, with an error in a change of 13% (15% among films), against a bar of 10% and 69% for predicting no change", "least_change_taken_as_resolved": "17%"}}}, "atoms_in_the_cell": {"Bi": 5, "La": 4, "O": 70, "Ta": 21, "Zr": 2}, "density_g_per_cm3": 7.747, "youngs_modulus_gpa": 86.85, "mean_coordination": 6.188, "mean_bond_length_angstrom": 2.129, "formation_energy_ev_per_atom": -2.97, "static_dielectric_constant": 22.237, "refractive_index": 2.156, "tauc_gap_ev": 4.457, "bulk_modulus_gpa": 77.286, "shear_modulus_gpa": 33.08, "electronic_dielectric_constant": 4.453, "hse06_gap_between_levels_at_gamma_ev": 4.475, "failures": [], "structure_from_the_learned_potential": {"cubic_cell_side_angstrom": 11.36, "positions_angstrom": {"Bi": [[8.178, 2.123, 11.182], [3.042, 1.554, 11.196], [1.391, 4.644, 6.704], [11.27, 0.547, 9.61], [3.932, 11.142, 3.899]], "La": [[9.655, 8.856, 2.447], [2.016, 8.614, 7.462], [0.489, 1.598, 4.623], [5.435, 6.894, 3.412]], "O": [[0.572, 8.552, 1.898], [2.1, 0.843, 9.196], [7.638, 10.616, 2.955], [2.338, 7.936, 10.066], [11.103, 10.944, 3.121], [6.73, 10.961, 11.265], [0.892, 5.108, 0.321], [1.197, 4.568, 8.751], [8.958, 0.612, 6.118], [2.499, 9.51, 0.667], [2.55, 2.876, 4.48], [11.355, 9.273, 6.392], [2.139, 0.152, 5.599], [9.353, 10.609, 8.746], [9.485, 5.896, 8.818], [4.465, 9.466, 10.405], [2.383, 7.823, 5.171], [9.279, 4.867, 3.208], [1.3, 2.443, 6.847], [5.247, 8.115, 8.141], [8.335, 5.209, 10.85], [4.731, 6.417, 5.713], [4.809, 4.335, 7.668], [7.317, 3.287, 1.896], [7.947, 9.139, 0.851], [7.635, 7.948, 3.526], [4.61, 4.255, 3.075], [2.412, 9.601, 3.371], [3.618, 10.422, 7.677], [5.765, 1.97, 4.462], [6.831, 8.366, 6.123], [6.655, 3.536, 9.47], [5.432, 8.412, 1.186], [3.988, 1.875, 7.196], [6.955, 9.885, 8.763], [0.269, 6.689, 6.871], [9.587, 6.626, 1.09], [6.475, 11.029, 5.577], [1.957, 5.667, 3.504], [5.456, 9.369, 3.637], [0.69, 9.864, 9.133], [8.043, 7.96, 9.823], [4.953, 0.023, 1.91], [0.48, 10.923, 0.325], [3.712, 6.239, 11.103], [6.621, 1.92, 7.369], [6.848, 6.14, 8.051], [9.225, 0.243, 11.099], [8.394, 4.025, 6.954], [3.019, 6.401, 8.044], [8.147, 2.71, 4.574], [6.866, 4.902, 4.532], [9.247, 2.92, 9.454], [10.779, 3.911, 5.473], [3.229, 7.41, 2.155], [0.905, 2.15, 11.137], [2.634, 3.308, 1.269], [5.131, 0.756, 9.356], [9.127, 8.432, 7.363], [11.16, 7.577, 4.151], [9.801, 3.359, 0.839], [6.857, 5.855, 1.878], [3.859, 3.043, 9.955], [9.165, 9.532, 5.117], [2.243, 0.715, 2.6], [9.992, 8.887, 10.97], [0.607, 3.294, 2.8], [11.346, 0.297, 7.223], [9.047, 6.289, 5.618], [0.065, 6.993, 10.18]], "Ta": [[2.389, 0.99, 7.279], [9.043, 4.457, 5.098], [8.425, 5.073, 1.509], [8.282, 10.013, 10.51], [8.296, 4.386, 8.771], [5.129, 2.699, 8.604], [3.731, 8.035, 0.352], [7.229, 1.373, 5.762], [0.357, 3.479, 0.948], [5.035, 10.297, 8.923], [2.647, 3.974, 3.05], [7.264, 9.449, 4.609], [10.379, 7.617, 5.912], [1.237, 10.57, 2.073], [9.54, 6.88, 10.497], [4.821, 6.228, 7.476], [7.287, 8.003, 7.944], [6.303, 10.102, 1.654], [6.329, 3.489, 3.506], [9.912, 10.495, 6.948], [1.734, 7.668, 3.487]], "Zr": [[1.931, 5.879, 10.031], [0.746, 8.959, 10.87]]}}, "structure_relaxed_by_dft": {"cubic_cell_side_angstrom": 11.284, "positions_angstrom": {"Bi": [[8.005, 2.019, 11.123], [3.046, 1.534, 11.112], [1.394, 4.614, 6.639], [11.168, 0.614, 9.57], [3.903, 11.164, 3.879]], "La": [[9.581, 8.846, 2.438], [2.001, 8.555, 7.393], [0.407, 1.59, 4.606], [5.386, 6.817, 3.385]], "O": [[0.566, 8.512, 1.881], [2.099, 0.805, 9.146], [7.585, 10.601, 2.952], [2.35, 7.885, 9.975], [11.019, 10.905, 3.09], [6.713, 10.965, 11.155], [0.916, 5.129, 0.385], [1.16, 4.492, 8.709], [8.887, 0.59, 6.006], [2.499, 9.445, 0.65], [2.544, 2.812, 4.496], [0.001, 9.231, 6.308], [2.108, 0.112, 5.528], [9.271, 10.629, 8.705], [9.408, 5.889, 8.738], [4.491, 9.396, 10.359], [2.36, 7.801, 5.134], [9.269, 4.829, 3.219], [1.269, 2.42, 6.805], [5.211, 8.064, 8.098], [8.254, 5.199, 10.772], [4.677, 6.405, 5.645], [4.79, 4.287, 7.543], [7.388, 3.07, 1.835], [7.851, 9.11, 0.846], [7.534, 7.906, 3.444], [4.574, 4.236, 3.093], [2.417, 9.555, 3.326], [3.598, 10.35, 7.612], [5.738, 1.989, 4.344], [6.782, 8.291, 6.071], [6.605, 3.48, 9.44], [5.417, 8.305, 1.193], [3.941, 1.845, 7.123], [6.922, 9.841, 8.664], [0.279, 6.652, 6.84], [9.48, 6.59, 1.114], [6.366, 10.956, 5.525], [1.93, 5.622, 3.54], [5.406, 9.347, 3.576], [0.636, 9.796, 9.037], [7.968, 7.942, 9.772], [4.916, 0.075, 1.829], [0.521, 10.882, 0.287], [3.722, 6.156, 11.002], [6.558, 1.899, 7.291], [6.787, 6.079, 8.014], [9.23, 0.227, 11.102], [8.335, 3.946, 6.941], [2.984, 6.326, 7.989], [8.144, 2.69, 4.499], [6.854, 4.85, 4.608], [9.216, 2.89, 9.435], [10.726, 3.929, 5.5], [3.197, 7.323, 2.129], [0.906, 2.162, 11.043], [2.614, 3.28, 1.283], [5.081, 0.777, 9.317], [9.085, 8.435, 7.34], [11.065, 7.497, 4.102], [9.746, 3.399, 0.839], [6.782, 5.435, 2.061], [3.796, 3.075, 9.859], [9.101, 9.432, 5.045], [2.237, 0.761, 2.564], [9.921, 8.833, 10.91], [0.588, 3.265, 2.823], [11.277, 0.322, 7.153], [8.938, 6.277, 5.63], [0.074, 6.935, 10.123]], "Ta": [[2.341, 0.951, 7.221], [8.96, 4.439, 5.129], [8.476, 4.944, 1.507], [8.237, 9.981, 10.421], [8.254, 4.34, 8.767], [5.076, 2.678, 8.523], [3.724, 7.957, 0.329], [7.148, 1.381, 5.662], [0.395, 3.478, 0.962], [5.014, 10.237, 8.86], [2.635, 3.931, 3.077], [7.195, 9.399, 4.58], [10.308, 7.574, 5.868], [1.248, 10.524, 2.049], [9.47, 6.852, 10.432], [4.787, 6.179, 7.408], [7.242, 7.942, 7.893], [6.241, 10.031, 1.671], [6.363, 3.535, 3.408], [9.84, 10.442, 6.896], [1.713, 7.615, 3.448]], "Zr": [[1.928, 5.806, 9.954], [0.757, 8.907, 10.771]]}}, "run_times": ["melt and quench on the learned potential PET-MAD-S 1.6 (with VASP's single points, to correct its pressure), 6 runs (99 to 103 atoms): 7,829 to 9,067 s each on 4 vCPUs (AMD EPYC).", "r²SCAN+rVV10 relaxation in VASP, 6 runs (99 to 103 atoms): 656 to 3,435 s each on 16 vCPUs (AMD EPYC, Intel Xeon).", "r²SCAN response to a field in VASP, 4 runs (99 to 102 atoms): 1,529 to 3,345 s each on 16 vCPUs (Intel Xeon).", "r²SCAN response to a field in VASP (again, by damped steps, as the Born charges had missed their sum rule), 4 runs (99 to 102 atoms): 2,303 to 5,988 s each on 16 vCPUs (AMD EPYC, Intel Xeon).", "r²SCAN+rVV10 force constants in VASP, 4 runs (99 to 102 atoms): 649 to 1,115 s each on 16 vCPUs (AMD EPYC, Intel Xeon).", "r²SCAN+rVV10 elastic constants in VASP, 6 runs (99 to 103 atoms): 1,047 to 2,082 s each on 16 vCPUs (AMD EPYC, Intel Xeon).", "HSE06 levels in VASP, 4 runs (99 to 102 atoms): 445 to 640 s each on 16 vCPUs (AMD EPYC, Intel Xeon).", "r²SCAN optical spectrum in VASP, 4 runs (99 to 102 atoms): 738 to 2,422 s each on 16 vCPUs (AMD EPYC, Intel Xeon)."]}